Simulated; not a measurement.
{"fragment": "Cl", "formula": "Cl", "covered_by": "Mo*, 24 in the cell, or 19.4 a nm²", "face": "tetragonal MoSi₂(112)", "about": "Part of a network of reactions for the thermal atomic layer deposition of MoSi2 on itself. The slab was cut from the crystal at rev-vdW-DF2's lattice (a = 3.215, c = 7.867 Å), and is 8.3 Å thick, with its lowest 57% of atoms held and Si outermost. In rev-vdW-DF2 it had the lowest surface energy of 19 endings of 9 low-index faces that aren't polar, each in its smallest cell, at chemical potentials midway between those of the film's equilibria with its two neighbouring solids. In rev-vdW-DF2's tests of this slab with Cl, CO and an adatom, a finer k-mesh than the energies' moved an energy of adsorption by up to 0.02 eV (1.8%), a wider cell (where the site was the same) by 0.03 eV (2.3%), and more held layers by 0.09 eV (7.4%), where the percentages are of those energies' mean size. Its outer atoms shift off their symmetric places, in patterns that lie within 0.02 eV a cell of one another. The film is taken to be this form of the crystal, though it may grow in another, or be amorphous.", "method": "Plane-wave PAW DFT in our DFT code. rev-vdW-DF2 made the structures and vibrations, from starts that learned potentials proposed, and r²SCAN+rVV10, optB88-vdW and RPBE are single points on those structures. optB88-vdW is close kin to rev-vdW-DF2, so their agreement shows little. RPBE has no dispersion, so it binds large fragments too weakly, to the slab and to each other. A star marks what is adsorbed. Energies are electronic, with no zero-point energy unless they say so. PET-MAD ran with D3 dispersion. The slab is Mo24Si60, with its lowest 48 atoms held, in a cell of 1.24 nm² by 27.5 Å, with a dipole correction. Its k-mesh is 2×2 shifted for structures and 3×3 for energies, which are extrapolated from a Gaussian smearing of 0.2 eV. Each energy had a search for lower electronic states. rev-vdW-DF2's also tested for a magnet, and the other methods have spin only where it found one. In a bond or a structure the slab's atoms are marked (s) and the layer's (l), and z is from the slab's highest atom under the layer alone. Atoms count as bonded within 1.22 times the sum of their covalent radii plus 0.1 Å, and hollows of different stacking aren't told apart. Wavenumbers are with the slab held still, so by the reduced mass the stretch of a bond to one of its atoms is too low, by up to about half where that atom is much the lighter. The layer is held still too, so the stretch of a heavy atom's bond to one of its light atoms can be several times too low. The layer serves as the surface. Its atoms stay near their places in the lowest arrangement found in which all touch the slab, and none of the slab's moves by over about 1.8 Å. Each energy is taken against that layer alone. Whatever the equation names is added to the whole layer. Whether such a layer would form, or last at a process's temperature, isn't tested here.", "the_layer_alone_in_rev-vdW-DF2": {"copies_by_their_bonds": {"Mo to 1 Si": 9, "Mo to 2 Mo and 5 Si": 6, "Mo to 1 Mo and 2 Si": 3, "Mo to 1 Mo and 3 Si": 3, "Mo to 2 Si": 3}, "contacts_of_bonding_length_between_copies": {"Mo–Mo": 73}}, "known_errors": ["Against 9 binding energies of H, O and small molecules on Ru, Rh and Ir, derived from measurements, the mean absolute error was 0.33 eV (29% of the mean size) in rev-vdW-DF2, 0.49 (43%) in r²SCAN+rVV10, 0.33 (29%) in optB88-vdW and 0.29 (25%) in RPBE. In rev-vdW-DF2, all of them were too strong. RPBE's error is mostly that of NH₃ and two alkanes, which it binds too weakly or not at all. In rev-vdW-DF2, 7 differences between them of over 0.2 eV (0.61 on average) were 25% off, and 100% had the right sign. So rev-vdW-DF2 missed our pass mark (0.2 eV and 25%, with differences under 50% off and 85% right in sign). Trends between faces are barely tested. No measured case had a halogen, a precursor or a large ligand, or was on Mo or a compound.", "That check is of clean faces. Among spectators only two values were checked, water's binding among O on Ru and CO's barrier to burning among O on Rh (with 0.44 of a layer, against the measured 0.5), and the mean absolute error was 0.18 eV (20% of the mean size) in rev-vdW-DF2, 0.33 (37%) in r²SCAN+rVV10, 0.18 (21%) in optB88-vdW and 0.27 (30%) in RPBE. These are too few for a pass.", "A lower arrangement may exist. A fragment that is no step's reactant has seldom had such a start.", "Of 161 random states and tops on covered faces, a search twice as long from another seed found one lower by over 0.1 eV for 29 (18%), by 1.12 eV at most, and only a higher one for 25. It found one for 1 of the 2 that had none.", "In 14 random cases with no spin in the narrower cells, VASP's r²SCAN+rVV10 gave the saddles' heights over their two ends within 0.008 eV of this program's on average (1.0% of their mean size), and 0.04 eV at worst."], "search": "The learned potential PET-MAD relaxed 32 starts. Another learned potential relaxed the lowest again, with more starts. DFT relaxed 5 of the proposed structures.", "reaction": "Cl(g) → Cl*", "its_energy_eV": {"covered": {"rev-vdW-DF2": -5.02, "r²SCAN+rVV10": -5.14, "optB88-vdW": -4.97, "RPBE": -4.62, "range": "0.52 eV, 11% of their mean size (0.17 eV without RPBE)", "signs": "agree"}, "clean": {"rev-vdW-DF2": -3.78, "r²SCAN+rVV10": -3.88, "optB88-vdW": -3.77, "RPBE": -3.45}}, "rise_from_the_clean_face_eV": {"rev-vdW-DF2": -1.24, "r²SCAN+rVV10": -1.27, "optB88-vdW": -1.2, "RPBE": -1.16, "range": "0.11 eV, 9% of their mean size (0.07 eV without RPBE)", "signs": "agree"}, "in_rev-vdW-DF2": {"bonded": "Cl to 2 Mo", "bonded_on_the_clean_face": "Cl to 1 Si", "bonds_to_the_slab_Å": {"Cl1–Mo(l)": [2.43, 2.48]}, "bader_charge_e": -0.59, "work_function_eV": {"the_layer_alone": 4.26, "with_it": 4.58}, "wavenumbers_cm-1": "75 154 272", "structure_Å": "Cl1 0.00 0.00 4.78; Mo(l) 1.65 0.07 2.93; Mo(l) -1.15 -0.11 2.64"}, "doubts": ["Some of these results are doubtful; see the notes after them."], "notes_on_the_results": {"doubts": ["Cl* moves distant atoms of the slab or the layer by up to 0.88 Å, so its energy may include a change of the face itself."]}, "run_times": ["a search for a fragment's layers with the learned potential PET-MAD (112 atoms): 2,851 s on 16 vCPUs (AMD EPYC).", "anneals by molecular dynamics, and relaxations with a learned potential, and not DFT (108 atoms): 99 s on one shared H100.", "relaxations with a learned potential, and not DFT, 2 runs (108 to 109 atoms): 1 to 6 s each on one shared H100.", "rev-vdW-DF2 relaxation of a slab in our DFT code, 10 runs (108 to 109 atoms): 120 to 1,117 s each on 16 vCPUs (AMD EPYC, Intel Xeon).", "rev-vdW-DF2 single point on a slab in our DFT code, with a search for lower electronic states, 4 runs (108 to 109 atoms): 69 to 436 s each on 16 vCPUs (AMD EPYC, Intel Xeon).", "a search for a fragment's poses with the learned potential PET-MAD (109 atoms): 243 s on 16 vCPUs (AMD EPYC).", "r²SCAN+rVV10 single point on a slab in our DFT code, with a search for lower electronic states, 2 runs (108 to 109 atoms): 182 to 256 s each on 16 vCPUs (AMD EPYC).", "optB88-vdW single point on a slab in our DFT code, with a search for lower electronic states, 2 runs (108 to 109 atoms): 50 to 135 s each on 16 vCPUs (AMD EPYC, Intel Xeon).", "RPBE single point on a slab in our DFT code, with a search for lower electronic states, 2 runs (108 to 109 atoms): 49 to 173 s each on 16 vCPUs (AMD EPYC, Intel Xeon).", "rev-vdW-DF2 force constants of an adsorbate by finite differences in our DFT code (109 atoms): 140 s on 16 vCPUs (Intel Xeon)."]}